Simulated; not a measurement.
{"formula": "BaCa6Mg2", "space_group": "C2/m", "property": "plasma frequency and Fermi velocity", "method": {"name": "r²SCAN", "program": "The DFT code and BoltzTraP2 26.3.1", "known_error": "In our tests on 28 metals, its plasma frequencies missed the measured ones by 13% in the median and were mostly too high, most of all in the magnets Fe and FeSn, at 1.7 and 2.6 times the measured."}, "notes": ["BoltzTraP2 interpolated the bands from 3692 irreducible k-points. The sums over the Fermi surface are at 300 K, without spin–orbit coupling. The plasma frequency is Drude's, unscreened. All electrons are taken to have one mean free path λ, which isn't calculated. Correlations that make electrons heavier are left out.", "These are the figures of the magnetic order that is given, and can change much with that order."], "caution": "The crystal's structure or ground state is in some doubt; see the notes after the results.", "structure": {"cell": {"a": 14.297, "b": 4.039, "c": 13.317, "beta": 108.55}, "sites": [["Ba", "2a", 0, 0, 0], ["Ca", "4i", 0.0147, 0, 0.3316], ["Ca", "4i", 0.3024, 0, 0.1317], ["Ca", "4i", 0.3235, 0, 0.4272], ["Mg", "4i", 0.3371, 0, 0.7599]], "relaxed_in": "r²SCAN", "starting_structure": "a calculated one from the Alexandria database"}, "values": {"plasma_frequency_eV": 2.85, "rms_fermi_velocity_1e5_m_per_s": 3.57, "resistivity_times_mean_free_path_1e-16_ohm_m2": 23.6, "lowest_plasma_frequency_eV": 2.71, "highest_plasma_frequency_eV": 2.99, "resistivity_times_mean_free_path_along_best_axis_1e-16_ohm_m2": 21.9, "resistivity_times_mean_free_path_along_worst_axis_1e-16_ohm_m2": 24.9}, "ground_state": {"method": "r²SCAN", "program": "dft", "energy_above_hull_meV_per_atom": 34, "magnetic_order": "ferromagnetic", "kind_of_order_is_decided_in_this_method": false}, "notes_on_the_results": {"notes": ["The plasma frequency is 2.99 eV at 15° from a, 2.84 along b and 2.71 at 15° from the normal to the ab plane, with a root mean square of 2.85.", "The resistivity times λ is 21.9 × 10⁻¹⁶ Ω m² at 13° from a, 24.3 at 13° from the normal to the ab plane and 24.9 along b, with a harmonic mean of 23.6.", "The mean plasma frequency is 1.86 eV for the majority spin and 2.16 eV for the minority spin, which add in squares. In these sums the two spins have 0.49 and 0.50 states per eV and atom, with root-mean-square velocities of 3.33 and 3.80 × 10⁵ m/s. With one relaxation time, the current's spin polarisation is 15%, in favour of the minority spin.", "The remaining notes are on the crystal's structure and ground state.", "The magnetic order is undecided, since no order with opposed spins was tried. DFT often gives a metal weak moments that the real one lacks, so this one's may not be real."]}, "run_times": {"this_property": ["r²SCAN single point with band energies, 11 runs (9 atoms, 288 k-points, spin-polarised): from 53 s (bands at 165 k-points) to 1.8 min (bands at 1,227 k-points) on 16 vCPUs (AMD EPYC), summing to 15 min.", "BoltzTraP2, band interpolation and Boltzmann transport, 4 runs (9 atoms): from 5 s (16 bands, 64 irreducible k-points) to 19 s (18 bands, 1,227 irreducible k-points) on 4 vCPUs (AMD EPYC), summing to 39 s.", "BoltzTraP2, band interpolation and Boltzmann transport (9 atoms, 18 bands, 3,692 irreducible k-points): 37 s on 32 vCPUs (Intel Xeon).", "Together these used 4.5 vCPU-hours."]}}